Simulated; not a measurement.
{"material": "amorphous As₃₁Ge₂₂Te₄₇", "nominal_atomic_percent": {"As": 31.0, "Ge": 22.0, "Te": 47.0}, "how_its_cells_were_made": "A learned potential (a NEP) cooled 6 melts of about 100 atoms (starting temperature 1200 K) at 0.7 K/ps, under 0.3 GPa, and another, PET-MAD, annealed them. VASP, in r²SCAN+rVV10 without spin, then relaxed each glass's atoms and volume at 0 K. The melts were cooled under a load, which was chosen to bring six trial glasses near their measured densities. So fast a quench leaves more disorder than a real glass has, and the composition may really crystallise or unmix.", "cell": "Number 6 of 6. One cell's values scatter about the glass's.", "atoms_in_the_cell": {"As": 32, "Ge": 22, "Te": 48}, "structure": {"method": "A learned potential's quench, last relaxed in r²SCAN+rVV10 by our DFT code.", "cubic_cell_side_angstrom": 14.766, "positions_angstrom": {"As": [[11.61, 6.27, 5.11], [6.81, 9.57, 13.2], [7.01, 1.01, 0.05], [4.19, 3.07, 5.55], [10.22, 3.95, 7.73], [3.15, 6.73, 10.35], [4.06, 13.44, 12.69], [10.96, 1.68, 0.06], [2.26, 13.75, 9.37], [12.58, 4.32, 10.37], [6.35, 2.75, 1.73], [10.14, 3.79, 10.22], [9.34, 5.21, 0.1], [8.45, 2.39, 3.06], [9.11, 0.74, 1.33], [11.62, 3.81, 5.04], [4.49, 10.05, 14.04], [5.98, 10.91, 11.26], [1.67, 14.16, 12.82], [3.6, 11.13, 11.91], [7.49, 11.99, 3.88], [14.31, 10.79, 2.54], [7.6, 10.69, 8.82], [1.33, 0.8, 10.83], [7.67, 2.42, 12.91], [10.6, 12.02, 10.01], [4.77, 1.25, 7.19], [12.23, 3.5, 2.66], [12.89, 8.92, 11.25], [9.9, 3.31, 13.35], [5.73, 9.19, 9.5], [10.4, 1.32, 9.78]], "Ge": [[2.74, 9.94, 2.91], [4.07, 13.09, 2.17], [9.88, 4.25, 2.28], [12.88, 12.92, 10.46], [11.45, 13.13, 3.06], [0.17, 5.92, 12.97], [12.07, 11.98, 14.06], [3.52, 1.88, 10.89], [13.78, 3.53, 6.17], [0.58, 4.65, 0.3], [13.27, 14.57, 6.55], [7.81, 3.57, 7.49], [1.11, 5.13, 3.8], [12.76, 6.51, 9.01], [2.18, 1.24, 14.34], [4.36, 3.05, 8.87], [9.02, 14.06, 5.87], [6.66, 10.5, 2.04], [10.71, 8.54, 12.68], [5.76, 11.1, 5.34], [10.91, 14.44, 13.35], [10.53, 10.08, 1.8]], "Te": [[4.99, 14.47, 10.44], [11.12, 13.02, 7.19], [13.37, 2.04, 8.26], [9.25, 6.22, 3.88], [8.94, 7.96, 10.44], [12.36, 5.72, 12.72], [8.16, 1.0, 7.92], [13.7, 13.88, 1.92], [11.68, 9.79, 9.11], [10.37, 6.52, 7.52], [2.94, 0.79, 1.99], [0.05, 12.92, 4.26], [9.95, 11.18, 12.53], [8.4, 8.66, 1.42], [12.75, 0.54, 11.57], [8.72, 0.31, 11.7], [3.92, 2.9, 13.24], [6.46, 8.61, 5.67], [1.71, 8.65, 9.4], [3.54, 7.31, 12.96], [6.96, 7.07, 12.23], [13.62, 5.71, 2.1], [14.04, 11.25, 12.12], [6.26, 14.23, 3.44], [1.04, 8.26, 13.64], [14.36, 5.97, 6.92], [6.57, 4.24, 5.3], [1.14, 5.05, 10.68], [6.77, 5.01, 0.45], [0.62, 2.52, 4.39], [1.76, 11.31, 0.92], [6.52, 4.3, 9.63], [4.85, 8.53, 2.35], [2.91, 4.56, 7.33], [9.69, 12.53, 1.19], [14.54, 2.26, 14.52], [12.52, 9.28, 0.31], [0.65, 8.71, 3.81], [14.52, 12.79, 8.4], [3.7, 10.48, 8.42], [11.65, 10.65, 4.12], [2.26, 0.38, 7.15], [8.76, 9.73, 6.62], [5.99, 12.15, 0.07], [3.3, 11.81, 4.75], [2.76, 4.89, 1.61], [10.91, 0.59, 4.34], [6.1, 12.5, 7.53]]}}, "density": {"method": "The volume that VASP's r²SCAN+rVV10 gave after the learned potential's quench.", "known_error": "It was about 4% under the measured density in 32 chalcogenide glasses and films.", "g_per_cm3": 5.22}, "thermal_conductivity": {"method": "Calculated by the harmonic theory of Allen and Feldman, in r²SCAN+rVV10 without spin, by our plane-wave PAW DFT code. That relaxed the cell's atoms again at its volume, to 0.003 eV/Å, and found its force constants by perturbation theory, at 300 eV and Γ. They were interpolated to 4×4×4 wavevectors, with the long-ranged forces of the Born charges. A mode's diffusivity sums its couplings to the others by the heat flux, and we gave that sum's delta function a Gaussian's standard deviation of 0.34 meV, which is four spacings of the lower half of the modes. The modes have Bose–Einstein statistics, and the structure is frozen at every temperature. Anharmonicity, the long free paths of sound waves, any electrons' heat and a film's interfaces are left out.", "known_error": "It usually reads low, and it failed its check on changes. For about 35 chalcogenide glasses and films at room temperature, it gave a median of about 0.75 of the measured value, and 0.6 to 1.15 for eight in ten. Most bulk selenides read about 0.7, as did Ge₂Sb₂Te₅, the best-measured film, while one laboratory's films and two Te-rich glasses mostly read high. It followed the changes among bulk Ge–Ga–Se glasses, but among like tellurides it did worse than assuming none. Other temperatures are unchecked, and many such glasses soften or crystallise below 600 K.", "at_300_k_w_per_m_k": 0.127, "along_x_y_and_z_at_300_k_w_per_m_k": [0.125, 0.11, 0.146], "by_temperature_w_per_m_k": {"100 K": 0.117, "150 K": 0.123, "200 K": 0.125, "250 K": 0.126, "300 K": 0.127, "400 K": 0.128, "500 K": 0.128, "600 K": 0.128}}, "dielectric_response": {"method": "Perturbation theory in r²SCAN+rVV10 by our DFT code, on one shifted k-point, with the ions' part from the harmonic modes at Γ. One soft mode can dominate that part in a cell.", "known_error": "These weren't checked against measurements, and defect levels in a quenched cell's gap can inflate them. In 99 chalcogenide cells the electronic constant was a median 6% above that of a method in VASP, and the static one 9%. In this cell, the program warned that the k-points may be too few for this response.", "electronic_dielectric_constant": 15.2, "static_dielectric_constant": 24.8, "mean_born_charges_e": {"As": 0.71, "Ge": 1.95, "Te": -1.37}}, "run_times": ["r²SCAN+rVV10 relaxation, perturbation theory with a field and Allen–Feldman sums in our DFT code (102 atoms): 3,094 s on 16 vCPUs (AMD EPYC)."]}